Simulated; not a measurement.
{"formula": "RhPtBi2", "space_group": "P-3m1", "property": "optical response and colour of a metal", "method": {"name": "r²SCAN", "program": "dft", "known_error": "In our tests on 21 metals, its reflectance near 633 nm missed the measured one by 4 percentage points in the median, but by 19 to 28 in copper, TiN and AuAl₂, and in an earlier test by 38 in VN."}, "notes": ["The spectrum is that of independent particles, without local fields or spin–orbit coupling. The free electrons' damping isn't calculated, but taken as 0.1 eV. The transitions between bands are smeared by 0.1 eV, and their lifetimes, which would smooth peaks and dips, are left out.", "A reflectance is a flat surface's at normal incidence, and the colour is that of its mirror reflection in daylight. They and ε are means over polarisations. The film is free-standing and has that mean ε, and the sunlight is AM1.5G. The sphere is far smaller than the wavelength, and a value for a range is a mean over photon energy.", "The lowest plasmon is taken as the first energy at which ε₁ rises through zero with an ε₂ under 2, or under 5 if that zero is sharp. The strongest peak of energy loss can lie far higher. Over 8 eV ε₁ often grazes zero, so the plasmon can be many eV wide, and another zero could have counted. Its energy hasn't been tested against measurement."], "structure": {"cell": {"a": 4.253, "c": 5.618}, "sites": [["Rh", "1a", 0, 0, 0], ["Pt", "1b", 0, 0, 0.5], ["Bi", "2d", "1/3", "2/3", 0.2413]], "relaxed_in": "r²SCAN", "starting_structure": "a calculated one from the Open Quantum Materials Database"}, "values": {"unscreened_plasma_energy_of_free_electrons_eV": 6.31, "least_unscreened_plasma_energy_over_polarisations_eV": 5.76, "polarisation_of_plasmon_and_onset": "across c", "lowest_plasmon_eV": 13.99, "interband_onset_eV": null, "reflectance_percent": {"450 nm": 53, "550 nm": 61, "633 nm": 67, "650 nm": 68}, "permittivity_at_633_nm": {"ε1": -12, "ε2": 18}, "interband_ε2": {"0.5 eV": 46, "0.75 eV": 54, "1 eV": 51, "1.25 eV": 41, "1.5 eV": 27, "2 eV": 17, "3 eV": 13, "5 eV": 6.6}, "plasmonic_quality_−ε1/ε2_at_633_nm": 0.67, "colour_CIELAB": {"L*": 83, "a*": 2, "b*": 7, "C*": 8}, "sunlight_absorbed_by_an_opaque_piece_percent": 31, "daylight_through_a_10_nm_film_percent": 26, "width_of_hyperbolic_range_eV": 0.0, "absorption_of_a_small_sphere_in_water_um2_per_um3": {"400 to 700 nm": 17, "700 to 1350 nm": 3.4}, "mean_interband_ε2_from_800_to_2500_nm": 45}, "ground_state": {"method": "r²SCAN", "program": "dft", "energy_above_hull_meV_per_atom": 6, "magnetic_order": "none"}, "notes_on_the_results": {"notes": ["The free electrons' plasma energy is 6.31 eV (6.6 across c and 5.8 along c). The plasmon is given for light polarised across c, where the crystal conducts best. With the transitions between bands, the lowest plasmon lies at 13.99 eV, where that polarisation's ε₁ rises through zero and ε₂, with the free electrons' part, is 1.5.", "Up to 8 eV, the mean ε₂ of the transitions between bands has a local peak of 56 at 0.8 eV. For light polarised across c, the ε₂ of the transitions between bands is already over 1 at 0.3 eV, the lowest energy that is looked at, so no onset is given. A clear window, in which it stays under 1 just above the plasmon, is looked for only where the plasmon lies under 5 eV.", "The absorption of a small sphere of it in water has no strong, clear peak between 0.5 and 5 eV, but rises to 79 μm² per μm³ by 5 eV. The sphere's plasmon needs ε₁ near −3.5 and a small ε₂.", "From 3.42 eV to 3.93 eV, ε₁ is negative for one polarisation and positive for another, and that is the widest of several such stretches. But to count as hyperbolic it has to be larger in size than ε₂ in both, and no such range is 0.05 eV wide. Within that stretch it comes nearest at 3.64 eV, where ε is −4.4 + 11i across c and 0.79 + 11i along c."]}, "run_times": {"this_property": ["r²SCAN single point with independent-particle optics (4 atoms, 800 k-points, 70 bands, k·p interpolation between the k-points): 39 s on 4 vCPUs (AMD EPYC)."]}}